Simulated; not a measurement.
{"formula": "BaZnTe2O7", "space_group": "Ama2", "property": "Seebeck coefficient against doping and temperature", "of": {"carriers": "electrons"}, "method": {"name": "Boltzmann equation at a constant relaxation time, on r²SCAN's bands with spin–orbit coupling", "program": "The DFT code and BoltzTraP2 26.3.1"}, "notes": ["BoltzTraP2 interpolated the bands from 121 k-points that symmetry leaves distinct, and misses further points near the edges by about 1 meV.", "Each mass is that of one parabolic band with as many electrons and the same conductivity or Seebeck coefficient.", "The values without an axis are for grains of all orientations side by side.", "While one sign of carrier conducts, the coefficient depends on how the relaxation time changes with energy, and not on its length. The second set of values has scattering in proportion to the density of states, which in doped crystals missed measurements by more, nearly always falling short, and sometimes had the wrong sign.", "The highest power factor is sought among the dopings of 10¹⁷ to 10²¹ per cm³ that give the coefficient the carriers' own sign, and leave the Fermi level within 0.5 eV of the gap.", "Doping only moves the Fermi level in the static crystal's bands, which is crude at 10²¹ per cm³. Phonon drag and polarons are left out, and whether the crystal can be so doped or so heated isn't calculated.", "The remaining notes are on the crystal's structure and ground state.", "The gap of an oxide of Zn, Cd, In or tetravalent Sn in r²SCAN is often half the real one."], "caution": "Some of these results are doubtful; see the notes after them.", "structure": {"cell": {"a": 5.56, "b": 15.405, "c": 7.323}, "sites": [["Ba", "4b", 0.25, 0.2105, 0], ["Zn", "4b", 0.25, 0.1152, 0.4838], ["Te", "4b", 0.25, 0.4223, 0.7385], ["Te", "4b", 0.25, 0.4266, 0.2547], ["O", "4a", 0, 0, 0.1287], ["O", "4b", 0.25, 0.3654, 0.4985], ["O", "4b", 0.25, 0.4841, 0.9669], ["O", "8c", 0.006, 0.1443, 0.6894], ["O", "8c", 0.0061, 0.3442, 0.8092]], "relaxed_in": "r²SCAN", "starting_structure": "a measured one from the Crystallography Open Database"}, "values": {"net_doping_per_cm3": [1e+18, 1e+19, 1e+20, 1e+21], "seebeck_coefficient_microvolt_per_K": {"300 K": [-611, -413, -214, -37], "600 K": [-664, -465, -266, -69], "900 K": [-691, -493, -294, -92]}, "seebeck_coefficient_with_scattering_by_density_of_states_microvolt_per_K": {"300 K": [-604, -406, -213, -42], "600 K": [-669, -470, -272, -82], "900 K": [-702, -504, -305, -109]}, "seebeck_coefficient_by_axis_microvolt_per_K": {"a": {"300 K": [-613, -415, -217, -41], "600 K": [-668, -470, -271, -76], "900 K": [-697, -498, -300, -99]}, "b": {"300 K": [-596, -398, -200, -16], "600 K": [-641, -443, -243, -31], "900 K": [-660, -461, -261, -42]}, "c": {"300 K": [-616, -418, -217, -20], "600 K": [-654, -455, -254, -40], "900 K": [-671, -472, -272, -57]}}, "conductivity_over_relaxation_time_1e18_per_ohm_m_s": {"300 K": [0.025, 0.25, 2.5, 22], "600 K": [0.024, 0.24, 2.4, 21], "900 K": [0.023, 0.23, 2.2, 20]}, "conductivity_over_relaxation_time_by_axis_1e18_per_ohm_m_s": {"a": {"300 K": [0.059, 0.59, 5.9, 55], "600 K": [0.057, 0.57, 5.7, 54], "900 K": [0.056, 0.56, 5.5, 53]}, "b": {"300 K": [0.011, 0.11, 1.0, 6.7], "600 K": [0.0089, 0.088, 0.86, 5.8], "900 K": [0.0074, 0.074, 0.72, 4.9]}, "c": {"300 K": [0.0058, 0.058, 0.59, 4.6], "600 K": [0.0054, 0.054, 0.54, 4.0], "900 K": [0.0048, 0.048, 0.47, 3.5]}}, "fermi_level_above_the_conduction_band_bottom_eV": {"300 K": [-0.13, -0.07, 0.0, 0.16], "600 K": [-0.3, -0.18, -0.05, 0.16], "900 K": [-0.48, -0.3, -0.11, 0.15]}, "conductivity_mass_in_electron_masses": {"300 K": [1.1, 1.1, 1.1, 1.3], "600 K": [1.2, 1.2, 1.2, 1.3], "900 K": [1.2, 1.2, 1.3, 1.4]}, "seebeck_mass_in_electron_masses": {"300 K": [2.5, 2.5, 2.3, 1.2], "600 K": [1.9, 1.9, 1.8, 1.2], "900 K": [1.5, 1.5, 1.5, 1.1]}, "highest_power_factor_over_relaxation_time_1e10_W_per_m_K2_s": {"300 K": 12, "600 K": 20, "900 K": 26}, "doping_at_that_power_factor_per_cm3": {"300 K": 2e+20, "600 K": 3e+20, "900 K": 4e+20}, "seebeck_coefficient_at_that_power_factor_microvolt_per_K": {"300 K": -172, "600 K": -180, "900 K": -183}, "gap_of_these_bands_eV": 2.44}, "ground_state": {"method": "r²SCAN", "program": "dft", "energy_above_hull_meV_per_atom": 0, "magnetic_order": "none"}, "notes_on_the_results": {"notes": ["The bands have a gap of 2.44 eV, against a gap of 2.44 eV without spin–orbit coupling.", "Within 0.3 eV of their bottom, the conduction bands have minima at Γ (one valley)."], "on_the_method": {"known_error": "In our only tests with gaps over 1 eV in r²SCAN, on three oxides and TiCoSb, whose gaps reach 2.2 eV, it fell short of all 14 measured coefficients, typically by a third."}}, "run_times": {"this_property": ["r²SCAN+SOC single point with band energies, 3 runs (22 atoms, 36 k-points): from 41 s (bands at 30 k-points) to 97 s (bands at 86 k-points) on 16 vCPUs (AMD EPYC), summing to 3.1 min.", "BoltzTraP2, band interpolation and Boltzmann transport (22 atoms, 24 bands, 121 irreducible k-points): 7 s on 4 vCPUs (AMD EPYC).", "BoltzTraP2, band interpolation and search for valleys (22 atoms, 24 bands, 121 irreducible k-points): 3 s on 4 vCPUs (AMD EPYC).", "Together these used 50 vCPU-minutes."]}}